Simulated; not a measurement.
{"formula": "TlGdW2O8", "space_group": "P-3m1", "property": "relaxed structure and formation energy", "method": {"name": "r²SCAN", "program": "our DFT code", "known_error": "On oxides and halides in our tests, it missed measured formation enthalpies by 0.07 eV per atom and volumes by 1% on average. Its competing phases and elements may have used any of our builds. Put on one zero, their energies agreed within 0.13 meV per atom in nine of ten, but about one magnetic run in fifty ended in another state."}, "notes": ["The values with spin–orbit coupling rest on a further run, with no atom moved and the spins started along c. All the others leave it out. In our tests on six compounds, our DFT code and VASP differed by 0.01 eV per atom on average in the coupling's effect on the formation energy.", "The hull is built from a list of measured and predicted phases of these elements, in the same method. Most of those were relaxed by a learned potential and then loosely by DFT, which in a few left the potential's cell as it was.", "In our tests the cohesive energies of 22 transition metals missed by 0.4 eV per atom on average, and a compound carries its elements' errors in proportion.", "Without spin–orbit coupling, which lowers free atoms of Tl, Pb, Bi and Po, the cohesive energy is too high.", "A label such as O1 counts that element's sites, in the structure's order.", "In a wide-gap oxide of Ti, V, Nb, Ta, Mo or W, the gap in r²SCAN is typically 0 to 15% below the measured edge of absorption, by our tests.", "With spin–orbit coupling a gap in r²SCAN is usually too narrow, so it needn't be nearer the real one than the gap without.", "r²SCAN can choose the wrong magnetic order, or give one to a crystal that really has none."], "caution": "Some of these results are doubtful; see the notes after them.", "values": {"formation_energy_eV_per_atom": -2.498, "energy_above_hull_meV_per_atom": 72, "cohesive_energy_eV_per_atom": 6.23, "band_gap_eV": 4.82, "gap_is_direct": false, "least_direct_gap_eV": 4.84, "density_g_per_cm3": 5.95, "volume_Å3_per_atom": 19.95, "magnetic_order": "ferromagnetic", "kind_of_order_is_decided_in_this_method": false, "net_moment_μB_per_formula_unit": 7.0, "formation_energy_with_spin_orbit_eV_per_atom": -2.472, "band_gap_with_spin_orbit_eV": 4.7, "dimensions_of_bonding": 3, "is_polar": false, "nearest_neighbours_Å": {"W–O": 1.74, "Gd–O": 2.28, "Tl–O": 2.98}, "neighbours": {"Tl": "12 O (6 at 2.98 and 6 at 3.49 Å)", "Gd": "6 O at 2.28 Å [GdO₆ octahedron, angles 86 to 94°]", "W": "4 O (1 at 1.74 and 3 at 1.79 Å) [WO₄ tetrahedron]", "O1": "1 W at 1.74 Å and 3 Tl at 3.49 Å", "O2": "1 W at 1.79 Å, 1 Gd at 2.28 Å and 1 Tl at 2.98 Å"}, "shortest_distances_of_other_pairs_Å": {"Tl–Gd": 3.79, "Tl–W": 3.92}, "lowest_mixture_of_other_formulas": [{"formula": "Gd2W2O9", "space_group": "P2_1/c", "share_of_atoms": 0.542, "formation_energy_eV_per_atom": -2.979, "structure_is_from": "the Materials Project"}, {"formula": "Tl2W2O7", "space_group": "P2_1/c", "share_of_atoms": 0.458, "formation_energy_eV_per_atom": -1.999, "structure_is_by_analogy": true}], "energy_above_that_mixture_meV_per_atom": 32}, "structure": {"cell": {"a": 6.037, "c": 7.583}, "sites": [["Tl", "1a", 0, 0, 0], ["Gd", "1b", 0, 0, 0.5], ["W", "2d", "1/3", "2/3", 0.236], ["O", "2d", "1/3", "2/3", 1.0069], ["O", "6i", 0.1714, 0.8286, 0.3134]], "relaxed_in": "r²SCAN", "before_relaxation": {"source": "a calculated one from the Open Quantum Materials Database", "space_group": "P-3m1", "cell": {"a": 5.99, "c": 7.451}, "sites": [["Tl", "1a", 0, 0, 0], ["Gd", "1b", 0, 0, 0.5], ["W", "2d", "1/3", "2/3", 0.2302], ["O", "2d", "1/3", "2/3", 0.9943], ["O", "6i", 0.1692, 0.8308, 0.3105]]}}, "notes_on_the_results": {"notes": ["DFT reaches this structure both by itself and after a learned potential has taken the relaxation's first steps. No distortion of lower symmetry was looked for, except any that an order of spins or orbitals brings, so the crystal may be unstable against one.", "Another state ties with parallel spins, which are shown by convention.", "The lowest orders that were compared lie within 1 meV per magnetic atom of each other, so in this method the crystal would order only below about 10 K, if at all, unless other pairs of spins couple more strongly.", "Through its 12 O, Tl shares faces with 2 Gd, and edges with 6 Tl and 6 W. Through its 6 O, Gd shares faces with 2 Tl, and corners with 6 W. Through its 4 O, W shares edges with 3 Tl, and corners with 3 Gd.", "The formation energy is relative to hcp Tl, ferromagnetic hcp Gd, bcc W and O₂ molecules.", "The crystal lies 72 meV per atom above another structure of this formula, one from the Materials Project in space group C2/c. That structure has a formation energy of −2.570 eV per atom and 13.6 Å³ per atom, and is listed with 24 atoms in its primitive cell. On its own mesh of k-points, that structure's gap is 3.7 eV in r²SCAN (a full calculation may find another magnetic order, and a gap that differs by about 1 eV).", "The magnetic order is undecided, since the lowest states are too close to rank with confidence.", "The gap depends on the order: in r²SCAN and on the same k-points, another state, with opposed spins and no net moment, has a gap that is 0.09 eV wider.", "The band gap is indirect, from A to Γ. Both edges of the gap belong to the majority spin. The least direct gap within one spin lies at A."]}, "run_times": {"relaxation_and_ground_state": ["The learned potential PET-OMat, first guess at the structure, which DFT may not use (12 atoms): 10 s on 4 vCPUs (AMD EPYC).", "Our DFT code, r²SCAN single point, 7 runs (spin-polarised): from 7 s (12 atoms, 36 k-points, light settings) to 24 s (24 atoms, 32 k-points, light settings) on 4 vCPUs (Intel Xeon), summing to 1.9 min.", "Our DFT code, r²SCAN single point, 2 runs (24 atoms, spin-polarised): 18 s (32 k-points, light settings) and 30 s (72 k-points) on 16 vCPUs (Intel Xeon).", "Our DFT code, r²SCAN relaxation, 2 runs (12 atoms, 36 k-points, spin-polarised): 25 s (6 steps) and 33 s (7 steps) on 4 vCPUs (Intel Xeon).", "Our DFT code, r²SCAN single point with band energies (12 atoms, 144 k-points, bands at 38 k-points, spin-polarised): 10 s on 16 vCPUs (Intel Xeon).", "Our DFT code, r²SCAN single point with band energies, 2 runs (12 atoms, spin-polarised): 12 s (36 k-points, bands at 10 k-points) and 25 s (144 k-points, bands at 11 k-points) on 4 vCPUs (Intel Xeon).", "Our DFT code, r²SCAN+SOC single point with band energies, 2 runs (12 atoms, 36 k-points): 8 s (bands at 10 k-points) and 9 s (with a search for the band edges over many further k-points) on 16 vCPUs (AMD EPYC).", "Together these used 35 vCPU-minutes."]}}